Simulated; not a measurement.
{"formula": "SrLaAgTe3", "space_group": "Pnma", "property": "refractive index and optical absorption", "method": {"name": "r²SCAN+rVV10 by independent particles, moved to HSE06's gap, without excitons, local fields, phonons or spin–orbit coupling", "program": "dft", "known_error": "In our tests on 54 crystals with direct gaps over 1.2 eV, it missed the refractive index measured below the gap by 3% on average, while Abbe numbers were about a quarter too high, and absorption near the edge was often only half the measured."}, "notes": ["If p, d or f levels of Te form a band edge, spin–orbit coupling mixes them, which can brighten a weak or forbidden transition, though not one that parity forbids, and can shrink the spread between polarisations. r²SCAN+rVV10 misplaces the f levels of La, so the transitions from or to them are unreliable.", "The onsets share the error of HSE06's gap. In our tests on 80 compounds of Cu or Ag, HSE06 missed the measured gap by 0.35 eV on average, and was usually too narrow.", "The remaining notes are on the crystal's structure and ground state.", "r²SCAN+rVV10 puts Cu's and Ag's filled d levels too high, so such a compound's gap is typically 0.6 to 1.1 eV too narrow, and can close.", "With spin–orbit coupling a gap in r²SCAN+rVV10 is usually too narrow, so it needn't be nearer the real one than the gap without."], "caution": "Some of these results are doubtful; see the notes after them.", "values": {"refractive_index_at_long_wavelengths": 2.8, "electronic_permittivity": 7.85, "refractive_index_at_589_nm": 3.24, "refractive_index_at_589_nm_by_polarisation": {"along a": 3.18, "along b": 3.22, "along c": 3.3}, "birefringence_at_long_wavelengths": 0.025, "birefringence_at_589_nm": 0.121, "abbe_number": null, "onset_of_direct_absorption_at_1_per_μm_eV": 1.98, "onset_above_band_gap_eV": 0.38, "onset_of_direct_absorption_at_10_per_μm_eV": 2.87, "direct_absorption_at_589_nm_per_μm": 1.6, "efficiency_of_an_ideal_solar_cell_0.5_μm_thick_by_direct_absorption_percent": 17.8}, "structure": {"cell": {"a": 11.794, "b": 4.508, "c": 14.778}, "sites": [["Ag", "4c", 0.2365, 0.25, 0.2249], ["Sr", "4c", 0.2761, 0.25, 0.5066], ["La", "4c", 0.0185, 0.25, 0.7431], ["Te", "4c", 0.0477, 0.25, 0.1086], ["Te", "4c", 0.2647, 0.25, 0.8408], ["Te", "4c", 0.4127, 0.25, 0.0992]], "relaxed_in": "r²SCAN+rVV10", "starting_structure": "a calculated one from the Open Quantum Materials Database"}, "ground_state": {"method": "r²SCAN+rVV10", "program": "dft", "energy_above_hull_meV_per_atom": 14, "magnetic_order": "none"}, "notes_on_the_results": {"notes": ["Every transition is moved up by 0.26 eV, which makes the least direct gap 1.61 eV, as in HSE06. That is also its band gap.", "The transition across r²SCAN+rVV10's least direct gap, at Γ, is forbidden or nearly so: its Kane energy 2|p|²/m is under 0.01 eV. The first transition at that point whose mean Kane energy is 1 eV or more lies 1.01 eV higher.", "Direct absorption that is under 1 per μm, but can still matter in a thick piece, begins at the least direct gap of 1.61 eV.", "Some polarisation reaches 1 per μm at 1.92 eV, and at 2.34 eV all of them do, a spread of 0.42 eV. By axis, it is first reached at 2.34 eV along a, 1.92 eV along b and 1.99 eV along c.", "Up to 9 eV, the mean ε₂, smoothed by 0.1 eV, has peaks of 12 at 3.6 eV and 10 at 4.6 eV.", "Light of 589 nm lies above the direct gap, so the index there is the real part of a complex one, which we haven't tested and which can change fast with the wavelength. The mean index rises by 0.3311 from 656 to 486 nm, for an Abbe number of 6.8, which doesn't count, since the crystal absorbs at or near those wavelengths.", "Sunlight (AM1.5G) offers 25.3 mA/cm² above the band gap of 1.61 eV, of which a film 500 nm thick on a mirror, with no reflection at its front, absorbs 15.0. With only the radiative loss of a perfect absorber with that gap, a film's efficiency would be 17.8%.", "Spin–orbit coupling, which is left out, narrows the least direct gap by 0.24 eV, and may move the onsets by as much. The absorption at 589 nm could then be much stronger.", "The remaining notes are on the crystal's structure and ground state.", "The ground state's band edges weren't searched for again with spin–orbit coupling, so its gap with that may be too wide."]}, "run_times": {"this_property": ["HSE06 single point with band energies (24 atoms, 12 k-points, bands at 2 k-points): 51 s on 32 vCPUs (Intel Xeon).", "r²SCAN+rVV10 single point with independent-particle optics (24 atoms, 24 k-points, 12-point k-mesh for the optics, 379 bands, k·p interpolation between the k-points): 11 min on 4 vCPUs (Intel Xeon).", "r²SCAN+rVV10 single point with independent-particle optics (24 atoms, 24 k-points, 1 k-point for the optics, 107 empty bands): 66 s on 16 vCPUs (Intel Xeon).", "Together these used 91 vCPU-minutes."]}}